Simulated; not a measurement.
{"material": "Pt(111) on RuO₂(110) (rutile structure)", "family": "metal films on metallic oxides", "design": {"metal": "Pt(111)", "substrate": "RuO2(110)"}, "interface": "Pt(111) on RuO₂(110) (rutile structure)", "metal_structure": "fcc", "model": "A clean film on a clean face, at 0 K. It is strained to a common cell with at least six of its atoms to a layer, and never to a smaller one or a multiple of that, even where the two lattices match, so it usually meets the face at many different sites. The work of adhesion is the work to part them, or twice the metal's surface energy if that is less. The contact angle follows from it by the Young–Dupré equation.", "method": "r²SCAN+rVV10 with PAW at 450 eV, in the DFT code. The learned potential PET-MAD searched for the face's reconstruction and the film's placing, and DFT relaxed the lowest that it found, with the ceramic's lower half held and the film's outer layers rigid. There is no dipole correction. Each material's crystal and surface energy, and an insulator's band edges, were calculated once beforehand, and aren't among this design's timed runs.", "check_against_measurements": {"summary": "No measurement of wetting was found for these crystals, so the values are unchecked. On insulating oxides and halides, the same method's changes were 0.73 J/m² off, against 0.84 for predicting none.", "properties": {}}, "caution": "Some of these results are doubtful; see the notes after them.", "work_of_adhesion_J_per_m2": 1.77, "work_to_part_J_per_m2": 1.77, "work_to_part_before_sides_relax_J_per_m2": 2.4, "work_to_part_by_PET_MAD_J_per_m2": 1.22, "given_back_as_sides_relax_J_per_m2": {"film": 0.27, "ceramic": 0.37}, "contact_angle_degrees": 99, "metal_surface_energy_J_per_m2": 2.1, "ceramic_surface_energy_mean_of_both_faces_J_per_m2": 1.71, "first_layer_above_highest_ceramic_atom_angstrom": 1.68, "first_layer_to_nearest_ceramic_atom": {"Pt–O": {"least_angstrom": 2.01, "mean_angstrom": 2.52, "film_atoms": 12, "film_atoms_near_the_least": 6, "near_means_within_angstrom": 0.35}, "Pt–Ru": {"least_angstrom": 2.7, "mean_angstrom": 3.12, "film_atoms": 12, "film_atoms_near_the_least": 4, "near_means_within_angstrom": 0.35}}, "in_the_top_angstrom_of_a_cell_of_the_bare_face": "1 O", "area_angstrom2": 78.4, "film_principal_strains": [0.0282, -0.0475], "angle_as_laid_between_film_shortest_in_plane_bond_and_face_shortest_repeat_degrees": 22.1, "k_mesh": [4, 3, 1], "crystals": ["RuO₂ is indexed in P42/mnm, with a = 4.467 Å, c = 3.104 Å, as DFT relaxed it. It started from the Crystallography Open Database's entry 9007541, which PET-MAD relaxed first."], "structure_relaxed_by_PET_MAD": {"cell_angstrom": [[-6.317, 3.104, 0.0], [-6.317, -9.311, 0.0], [0.0, 0.0, 28.487]], "elements": ["O", "O", "O", "O", "Ru", "Ru", "Ru", "Ru", "Ru", "Ru", "Ru", "Ru", "O", "O", "O", "O", "O", "O", "O", "O", "O", "O", "O", "O", "O", "O", "O", "O", "Ru", "Ru", "Ru", "Ru", "Ru", "Ru", "Ru", "Ru", "O", "O", "O", "O", "O", "O", "O", "O", "O", "O", "O", "O", "O", "O", "O", "O", "Ru", "Ru", "Ru", "Ru", "Ru", "Ru", "Ru", "Ru", "O", "O", "O", "O", "O", "O", "O", "O", "O", "O", "O", "O", "Pt", "Pt", "Pt", "Pt", "Pt", "Pt", "Pt", "Pt", "Pt", "Pt", "Pt", "Pt", "Pt", "Pt", "Pt", "Pt", "Pt", "Pt", "Pt", "Pt", "Pt", "Pt", "Pt", "Pt", "Pt", "Pt", "Pt", "Pt", "Pt", "Pt", "Pt", "Pt", "Pt", "Pt", "Pt", "Pt", "Pt", "Pt", "Pt", "Pt", "Pt", "Pt", "Pt", "Pt", "Pt", "Pt", "Pt", "Pt"], "positions_angstrom": [[-9.477, -6.209, 5.5], [-9.477, -3.105, 5.5], [-3.16, -0.001, 5.5], [-3.16, -3.105, 5.5], [-6.318, -6.209, 6.749], [-6.318, -3.105, 6.749], [-0.001, -0.002, 6.749], [-6.318, -0.002, 6.749], [-9.477, -4.657, 6.582], [-3.16, -4.657, 6.582], [-3.16, 1.551, 6.582], [-3.16, -1.553, 6.582], [-11.432, -4.657, 6.62], [-5.114, -4.657, 6.62], [-5.114, 1.55, 6.62], [-5.114, -1.553, 6.62], [-7.522, -4.658, 6.62], [-7.522, -1.554, 6.62], [-7.522, -7.761, 6.62], [-1.205, -1.554, 6.62], [-9.477, -6.208, 7.896], [-9.477, -3.104, 7.896], [-3.159, -0.001, 7.896], [-3.159, -3.104, 7.896], [-6.317, -6.208, 8.608], [-6.317, -3.104, 8.608], [-0.0, -0.0, 8.608], [-6.317, -0.0, 8.608], [-9.476, -6.208, 9.824], [-9.476, -3.104, 9.824], [-3.159, -0.0, 9.824], [-3.159, -3.104, 9.824], [-6.317, -4.656, 9.824], [-6.317, -1.552, 9.824], [-6.317, -7.76, 9.824], [-6.317, 1.552, 9.824], [-8.246, -4.656, 9.824], [-8.246, -1.552, 9.824], [-8.246, -7.76, 9.824], [-1.929, -1.552, 9.824], [-10.705, -4.656, 9.824], [-4.388, -4.656, 9.824], [-4.388, 1.552, 9.824], [-4.388, -1.552, 9.824], [-6.322, -6.21, 11.068], [-6.315, -3.104, 11.071], [0.001, 0.002, 11.098], [-6.312, 0.005, 11.065], [-9.483, -6.223, 11.774], [-9.463, -3.094, 11.731], [-3.146, 0.021, 11.77], [-3.169, -3.116, 11.73], [-6.324, -6.199, 13.022], [-6.319, -3.102, 13.024], [-0.002, 0.002, 13.06], [-6.314, -0.005, 13.021], [-9.465, -4.632, 12.948], [-3.159, -4.656, 12.941], [-3.16, 1.556, 13.046], [-3.173, -1.572, 12.94], [-11.414, -4.627, 13.059], [-5.102, -4.671, 13.003], [-5.114, 1.552, 13.086], [-5.104, -1.555, 12.979], [-7.534, -4.646, 12.99], [-7.536, -1.533, 12.997], [-7.524, -7.756, 13.092], [-1.225, -1.578, 13.058], [-9.444, -6.079, 14.174], [-9.321, -3.046, 14.251], [-3.192, -0.117, 14.162], [-3.309, -3.153, 14.23], [-3.454, -0.675, 16.081], [-7.114, 2.057, 15.926], [-4.555, 1.716, 16.122], [-5.033, -3.145, 15.746], [-8.675, -0.206, 16.041], [-6.1, -0.51, 15.739], [-6.571, -5.618, 15.77], [-10.307, -2.773, 16.048], [-7.635, -2.955, 15.751], [-8.114, -7.854, 16.122], [-11.862, -5.072, 15.947], [-9.214, -5.448, 16.098], [-4.756, -0.532, 18.381], [-2.115, -0.761, 18.408], [-5.805, 2.108, 18.436], [-6.315, -2.792, 18.098], [-3.712, -3.074, 18.383], [-7.384, -0.226, 18.309], [-7.858, -5.072, 18.347], [-5.233, -5.36, 18.294], [-8.912, -2.509, 18.375], [-9.462, -7.465, 18.472], [-6.794, -7.661, 18.42], [-10.484, -4.839, 18.39], [-5.989, 0.155, 20.721], [-3.357, -0.104, 20.721], [-0.725, -0.363, 20.721], [-7.568, -2.173, 20.721], [-4.936, -2.432, 20.721], [-2.304, -2.69, 20.721], [-9.148, -4.501, 20.721], [-6.516, -4.76, 20.721], [-3.883, -5.018, 20.721], [-10.727, -6.829, 20.721], [-8.095, -7.087, 20.721], [-5.463, -7.346, 20.721], [-3.532, -1.742, 22.987], [-7.217, 1.103, 22.987], [-4.585, 0.844, 22.987], [-5.112, -4.07, 22.987], [-8.797, -1.225, 22.987], [-6.164, -1.483, 22.987], [-6.691, -6.398, 22.987], [-10.376, -3.552, 22.987], [-7.744, -3.811, 22.987], [-8.27, -8.726, 22.987], [-11.955, -5.88, 22.987], [-9.323, -6.139, 22.987]]}, "structure_relaxed_by_DFT": {"cell_angstrom": [[-6.317, 3.104, 0.0], [-6.317, -9.311, 0.0], [0.0, 0.0, 28.487]], "elements": ["O", "O", "O", "O", "Ru", "Ru", "Ru", "Ru", "Ru", "Ru", "Ru", "Ru", "O", "O", "O", "O", "O", "O", "O", "O", "O", "O", "O", "O", "O", "O", "O", "O", "Ru", "Ru", "Ru", "Ru", "Ru", "Ru", "Ru", "Ru", "O", "O", "O", "O", "O", "O", "O", "O", "O", "O", "O", "O", "O", "O", "O", "O", "Ru", "Ru", "Ru", "Ru", "Ru", "Ru", "Ru", "Ru", "O", "O", "O", "O", "O", "O", "O", "O", "O", "O", "O", "O", "Pt", "Pt", "Pt", "Pt", "Pt", "Pt", "Pt", "Pt", "Pt", "Pt", "Pt", "Pt", "Pt", "Pt", "Pt", "Pt", "Pt", "Pt", "Pt", "Pt", "Pt", "Pt", "Pt", "Pt", "Pt", "Pt", "Pt", "Pt", "Pt", "Pt", "Pt", "Pt", "Pt", "Pt", "Pt", "Pt", "Pt", "Pt", "Pt", "Pt", "Pt", "Pt", "Pt", "Pt", "Pt", "Pt", "Pt", "Pt"], "positions_angstrom": [[-9.477, -6.209, 5.5], [-9.477, -3.105, 5.5], [-3.16, -0.001, 5.5], [-3.16, -3.105, 5.5], [-6.318, -6.209, 6.749], [-6.318, -3.105, 6.749], [-0.001, -0.002, 6.749], [-6.318, -0.002, 6.749], [-9.477, -4.657, 6.582], [-3.16, -4.657, 6.582], [-3.16, 1.551, 6.582], [-3.16, -1.553, 6.582], [-11.432, -4.657, 6.62], [-5.114, -4.657, 6.62], [-5.114, 1.55, 6.62], [-5.114, -1.553, 6.62], [-7.522, -4.658, 6.62], [-7.522, -1.554, 6.62], [-7.522, -7.761, 6.62], [-1.205, -1.554, 6.62], [-9.477, -6.208, 7.896], [-9.477, -3.104, 7.896], [-3.159, -0.001, 7.896], [-3.159, -3.104, 7.896], [-6.317, -6.208, 8.608], [-6.317, -3.104, 8.608], [-0.0, -0.0, 8.608], [-6.317, -0.0, 8.608], [-9.476, -6.208, 9.824], [-9.476, -3.104, 9.824], [-3.159, 0.0, 9.824], [-3.159, -3.104, 9.824], [-6.317, -4.656, 9.824], [-6.317, -1.552, 9.824], [-6.317, -7.76, 9.824], [-6.317, 1.552, 9.824], [-8.246, -4.656, 9.824], [-8.246, -1.552, 9.824], [-8.246, -7.76, 9.824], [-1.929, -1.552, 9.824], [-10.705, -4.656, 9.824], [-4.388, -4.656, 9.824], [-4.388, 1.552, 9.824], [-4.388, -1.552, 9.824], [-6.321, -6.206, 11.061], [-6.319, -3.104, 11.068], [0.001, 0.001, 11.099], [-6.316, -0.002, 11.058], [-9.493, -6.23, 11.745], [-9.473, -3.093, 11.701], [-3.143, 0.026, 11.742], [-3.166, -3.119, 11.699], [-6.328, -6.188, 13.03], [-6.319, -3.101, 13.026], [-0.004, 0.001, 13.067], [-6.31, -0.016, 13.028], [-9.472, -4.63, 12.907], [-3.162, -4.658, 12.913], [-3.16, 1.554, 13.013], [-3.168, -1.579, 12.896], [-11.412, -4.621, 13.059], [-5.09, -4.668, 12.973], [-5.106, 1.546, 13.084], [-5.087, -1.563, 12.94], [-7.553, -4.639, 12.95], [-7.55, -1.538, 12.969], [-7.533, -7.75, 13.085], [-1.227, -1.585, 13.053], [-9.442, -6.084, 14.117], [-9.351, -3.054, 14.19], [-3.198, -0.124, 14.103], [-3.291, -3.151, 14.174], [-3.451, -0.698, 16.015], [-7.119, 2.038, 15.838], [-4.554, 1.686, 16.011], [-5.032, -3.149, 15.671], [-8.68, -0.244, 15.986], [-6.094, -0.534, 15.668], [-6.572, -5.622, 15.682], [-10.301, -2.791, 15.995], [-7.634, -2.978, 15.693], [-8.111, -7.868, 16.009], [-11.853, -5.088, 15.864], [-9.216, -5.479, 16.032], [-4.762, -0.556, 18.293], [-2.11, -0.769, 18.307], [-5.802, 2.078, 18.324], [-6.308, -2.816, 18.035], [-3.71, -3.101, 18.28], [-7.382, -0.247, 18.236], [-7.844, -5.11, 18.253], [-5.23, -5.399, 18.224], [-8.907, -2.554, 18.274], [-9.465, -7.498, 18.347], [-6.803, -7.696, 18.31], [-10.49, -4.891, 18.292], [-5.989, 0.156, 20.596], [-3.357, -0.103, 20.596], [-0.725, -0.362, 20.596], [-7.568, -2.172, 20.596], [-4.936, -2.431, 20.596], [-2.304, -2.69, 20.596], [-9.148, -4.5, 20.596], [-6.515, -4.759, 20.596], [-3.883, -5.017, 20.596], [-10.727, -6.828, 20.596], [-8.095, -7.087, 20.596], [-5.462, -7.345, 20.596], [-3.532, -1.741, 22.862], [-7.217, 1.104, 22.862], [-4.585, 0.845, 22.862], [-5.112, -4.069, 22.862], [-8.797, -1.224, 22.862], [-6.164, -1.483, 22.862], [-6.691, -6.397, 22.862], [-10.376, -3.552, 22.862], [-7.744, -3.81, 22.862], [-8.27, -8.725, 22.862], [-11.955, -5.88, 22.862], [-9.323, -6.138, 22.862]]}, "notes_on_the_results": {"known_limit": "There is no Hubbard U, and no spin unless the metal is a magnet, so the oxide's metal ions at the cut face may be poorly described. "}, "run_times": ["search of a film's placings with PET-MAD (120 atoms): 94 s on 16 vCPUs (AMD EPYC).", "r²SCAN+rVV10 relaxation of a slab, 5 runs (48 to 120 atoms): 67 to 719 s each on 16 vCPUs (AMD EPYC, Intel Xeon)."]}